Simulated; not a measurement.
{"material": "amorphous SiO₂/largely crystalline HfO₂ with an oxide layer of 75% Ga and 25% Pr", "family": "dipole layers between amorphous silica and largely crystalline hafnia", "design": {"dopant": "Ga", "codopant": "Pr", "share": 25}, "added_cations_1e14_per_cm2": {"Ga": 5.44, "Pr": 1.81}, "method": "Learned potentials made this structure. NEP89 quenched the two films, and PET-MAD relaxed them, and then, with every mass set to 25 u, melted the middle of the stack at 5000 K, held it at 3200 K for 4.5 ps, cooled it to 1400 K in 9 ps and then to 100 K, and relaxed it. r²SCAN in our DFT code at 500 eV (PAW, Γ point, dipole correction) then relaxed it for up to 12 steps, towards 0.12 eV/Å. Atoms tagged 0 stayed where the potentials put them, and those tagged 2 moved as one body. The undoped stacks' and crystalline oxides' values were calculated beforehand in our DFT code, with the same PAW files. A threshold shift is the vacuum step of a blank, which is the same stack with a layer of HfO₂, less this stack's. The learned potential is poor for open 4f shells, so it melted La in place of Pr, and only the DFT relaxation tells the two apart. There Pr is trivalent, with its 4f electrons held in the core, so their levels are left out of the gap.", "check_against_measurements": "This method missed its check: for six elements, differences between mean shifts were 0.32 V off, where 0.25 was allowed and predicting no change gives 0.44. That supports a large change's direction, and not its size. The other quantities are unchecked. No measured shift was compared for Ga. No measured shift was compared for Pr.", "limits": "There is no silicon channel, gate metal or fixed charge, and the layer was put at the interface by hand. The potentials have no explicit long-range electrostatics. PET-MAD's energies favour large dipoles more than r²SCAN's do, so it probably exaggerates differences between layers. The slab's free faces can set its gap. The melt's height is fixed by an assumed volume for each oxide, which the added thickness mostly repeats.", "note": "This is one small glass. Its step scatters from glass to glass by 0.6 to 1.2 V, depending on the layer, so only the mean of many is a prediction. A state's shares are as our DFT code divides it among the atoms, and another division would give other shares.", "caution": "Some of these results are doubtful; see the notes after them.", "zero_of_the_shifts": "The blank only adds HfO₂ to HfO₂, which should shift nothing, yet its vacuum step lies 0.26 ± 0.05 V from that of the stack with no layer, for an unknown cause. So the zero of these shifts is unsure by about that much, and those from the blank were mostly more negative than the measured ones. This layer's mean shift is negative from the blank and positive from the stack with no layer, so the calculation doesn't show which way it moves a threshold.", "threshold_shift_of_all_cells_V": {"mean": -0.034, "standard_error": 0.068, "cells": 127, "mean_from_the_stack_with_no_layer": 0.227}, "r2SCAN": {"vacuum_step_hafnia_less_silica_eV": -2.359, "slab_gap_eV": 3.45, "highest_filled_state_shares": {"Si": 0.03, "O": 0.95, "Hf": 0.0, "Ga": 0.0, "Pr": 0.02}, "lowest_empty_state_shares": {"Si": 0.0, "O": 0.46, "Hf": 0.35, "Ga": 0.19, "Pr": 0.0}, "threshold_shift_V": 0.754, "largest_force_left_eV_per_angstrom": 0.106, "dopants": {"Ga": {"effective_coordination_number": 4.0, "oxygen_bond_angstrom": 1.871, "share_of_its_oxygens_on_Si": 0.17, "share_of_its_oxygens_on_Hf": 0.78}, "Pr": {"effective_coordination_number": 4.84, "oxygen_bond_angstrom": 2.361, "share_of_its_oxygens_on_Si": 0.5, "share_of_its_oxygens_on_Hf": 0.4}}, "Si_O_Si_bridges": 44, "oxygens_on_one_Si": 8, "O_O_bonds": 0}, "structure_from_the_learned_potentials": {"cell_angstrom": [10.5, 10.5, 29.0], "elements": "Si Si O O Si O O Si O Si Si Si O O O O Si Si O O O O Si O O O O O Si O Si O O O O O Si O Si O Si O O O O O O O O O Si O Si Si Si Si O Si O O O O O Si Si O O O O O O Si O Hf O Hf O O O O O O O O O Hf O Hf Hf O O O O O O Hf Hf O Hf Hf O O O O O O Hf Hf O Hf Hf Hf O O Hf O Hf O O Hf O Hf O O Hf Hf O Hf O O O O O O Hf O O O O Hf O Hf O O Ga Ga Ga O O O O O Pr O O Pr O O O O Ga Ga O Ga", "tags": "01100001000110100010110101011010010101101011100000010111000111101101010122212111112121121221121211112112222111212221222222221211222111221122111111111111111111111111", "positions_angstrom": [[4.136, 7.156, 6.417], [6.994, 9.331, 11.602], [7.744, 2.594, 11.195], [8.192, 3.64, 8.736], [0.783, 10.255, 6.069], [3.46, 0.611, 9.101], [5.888, 6.121, 8.636], [2.541, 7.031, 10.905], [10.328, 5.417, 8.014], [1.398, 2.364, 6.563], [1.23, 7.497, 5.988], [4.201, 5.295, 12.599], [7.335, 7.848, 10.878], [1.045, 3.868, 6.139], [3.042, 2.654, 10.541], [9.166, 0.664, 8.934], [3.33, 0.616, 7.494], [4.938, 7.411, 9.033], [4.11, 4.18, 13.729], [4.761, 0.127, 6.955], [2.266, 8.705, 13.926], [6.679, 0.102, 10.59], [5.347, 4.935, 7.614], [2.933, 0.163, 11.791], [4.253, 4.158, 8.523], [1.601, 3.136, 16.377], [7.31, 9.97, 7.17], [1.505, 6.42, 9.81], [8.625, 6.853, 10.988], [4.71, 5.647, 6.298], [8.578, 3.676, 10.284], [0.608, 2.029, 7.944], [0.932, 1.259, 5.434], [1.054, 0.858, 10.208], [3.703, 7.352, 7.976], [4.73, 4.6, 11.174], [5.804, 9.42, 7.239], [5.646, 1.646, 12.442], [5.651, 7.948, 13.725], [8.168, 1.87, 6.789], [10.436, 1.625, 9.349], [9.794, 10.191, 6.666], [8.242, 9.791, 12.473], [5.567, 2.418, 9.859], [1.789, 8.372, 11.423], [0.265, 6.257, 5.545], [1.03, 7.616, 7.618], [5.348, 8.243, 6.17], [2.071, 10.156, 7.088], [5.714, 8.797, 8.742], [7.937, 3.423, 7.162], [10.039, 2.912, 10.294], [8.584, 0.428, 7.413], [2.66, 1.062, 10.453], [4.361, 3.499, 10.038], [8.665, 7.26, 14.052], [6.418, 3.913, 6.985], [10.377, 4.962, 6.452], [2.784, 7.264, 5.56], [4.083, 7.361, 10.406], [9.192, 7.045, 12.511], [7.744, 2.436, 14.452], [8.539, 5.817, 14.739], [0.256, 6.779, 8.783], [1.87, 9.581, 12.502], [4.748, 8.486, 14.965], [2.973, 2.084, 6.864], [9.569, 7.332, 9.723], [0.846, 8.879, 5.218], [8.468, 5.208, 10.816], [8.918, 4.305, 6.207], [6.365, 1.641, 11.037], [3.598, 0.346, 23.718], [10.218, 7.344, 22.254], [6.084, 2.094, 21.954], [8.716, 5.632, 19.618], [6.082, 5.594, 21.961], [5.103, 5.636, 18.302], [9.505, 3.86, 16.198], [6.809, 3.788, 16.652], [4.485, 3.862, 20.09], [2.788, 6.015, 12.146], [0.833, 9.092, 21.962], [2.274, 7.574, 19.553], [0.831, 5.595, 21.968], [8.152, 1.999, 16.284], [10.094, 5.59, 18.057], [2.305, 2.095, 23.346], [5.763, 0.278, 17.991], [8.847, 3.843, 23.723], [8.808, 2.1, 21.759], [2.086, 5.432, 18.256], [9.396, 0.282, 20.07], [3.56, 2.101, 21.762], [7.119, 1.717, 18.593], [10.218, 3.844, 22.251], [3.306, 1.931, 19.701], [1.279, 10.399, 16.119], [0.602, 3.752, 18.008], [8.734, 2.194, 19.677], [6.083, 9.093, 21.959], [3.39, 0.838, 15.111], [9.933, 3.892, 20.089], [3.559, 9.092, 21.766], [3.596, 3.844, 23.721], [8.805, 5.593, 21.766], [2.304, 5.593, 23.351], [8.736, 8.929, 19.559], [7.652, 6.202, 17.82], [0.872, 7.158, 18.195], [2.304, 9.092, 23.349], [3.408, 9.247, 19.663], [8.847, 0.347, 23.713], [8.845, 7.344, 23.724], [7.553, 9.092, 23.347], [9.914, 8.728, 17.834], [10.221, 0.344, 22.246], [6.406, 3.843, 23.772], [3.555, 5.593, 21.764], [7.555, 2.095, 23.343], [3.595, 7.343, 23.719], [4.971, 0.345, 22.248], [6.408, 0.346, 23.772], [1.155, 3.842, 23.778], [3.534, 5.737, 19.581], [7.553, 5.593, 23.349], [0.612, 2.452, 14.086], [5.878, 3.691, 18.436], [1.158, 0.345, 23.772], [1.155, 7.346, 23.782], [6.405, 7.344, 23.775], [5.658, 9.023, 12.501], [9.733, 2.183, 17.992], [6.913, 9.113, 18.489], [4.967, 3.844, 22.247], [8.807, 9.09, 21.764], [7.421, 4.012, 19.657], [4.77, 7.46, 20.017], [0.833, 2.096, 21.959], [4.968, 7.342, 22.248], [0.577, 10.355, 12.949], [3.185, 9.43, 15.757], [10.081, 7.351, 20.027], [4.068, 9.539, 17.692], [10.128, 9.57, 16.168], [6.265, 7.211, 18.764], [0.46, 4.039, 14.99], [1.089, 5.615, 14.519], [7.205, 7.914, 14.25], [4.856, 0.26, 20.066], [1.788, 7.836, 16.458], [1.842, 3.076, 19.351], [9.249, 1.185, 13.071], [2.207, 0.255, 19.662], [5.2, 6.489, 13.152], [5.264, 2.373, 14.461], [9.897, 8.109, 14.863], [9.126, 0.432, 15.586], [6.365, 0.879, 16.255], [7.548, 7.252, 20.115], [1.663, 1.55, 15.325], [8.117, 5.153, 16.34], [4.564, 2.108, 18.096], [1.171, 7.351, 14.712]]}, "structure_after_r2SCAN": {"cell_angstrom": [10.5, 10.5, 29.0], "elements": "Si Si O O Si O O Si O Si Si Si O O O O Si Si O O O O Si O O O O O Si O Si O O O O O Si O Si O Si O O O O O O O O O Si O Si Si Si Si O Si O O O O O Si Si O O O O O O Si O Hf O Hf O O O O O O O O O Hf O Hf Hf O O O O O O Hf Hf O Hf Hf O O O O O O Hf Hf O Hf Hf Hf O O Hf O Hf O O Hf O Hf O O Hf Hf O Hf O O O O O O Hf O O O O Hf O Hf O O Ga Ga Ga O O O O O Pr O O Pr O O O O Ga Ga O Ga", "tags": "01100001000110100010110101011010010101101011100000010111000111101101010122212111112121121221121211112112222111212221222222221211222111221122111111111111111111111111", "positions_angstrom": [[4.136, 7.156, 6.417], [7.084, 9.361, 11.482], [7.755, 2.583, 11.162], [8.192, 3.64, 8.736], [0.783, 10.255, 6.069], [3.46, 0.611, 9.101], [5.888, 6.121, 8.636], [2.548, 7.026, 10.884], [10.328, 5.417, 8.014], [1.398, 2.364, 6.563], [1.23, 7.497, 5.988], [4.301, 5.33, 12.555], [7.344, 7.838, 10.814], [1.045, 3.868, 6.139], [3.06, 2.672, 10.536], [9.166, 0.664, 8.934], [3.33, 0.616, 7.494], [4.938, 7.411, 9.033], [4.251, 4.235, 13.706], [4.761, 0.127, 6.955], [2.532, 8.656, 13.759], [6.705, 0.114, 10.476], [5.347, 4.935, 7.614], [3.007, 0.156, 11.729], [4.253, 4.158, 8.523], [1.814, 3.084, 16.106], [7.31, 9.97, 7.17], [1.485, 6.388, 9.828], [8.647, 6.868, 10.895], [4.71, 5.647, 6.298], [8.586, 3.681, 10.269], [0.608, 2.029, 7.944], [0.932, 1.259, 5.434], [1.055, 0.878, 10.239], [3.703, 7.352, 7.976], [4.778, 4.617, 11.13], [5.804, 9.42, 7.239], [5.619, 1.628, 12.336], [5.841, 7.948, 13.615], [8.168, 1.87, 6.789], [10.441, 1.619, 9.338], [9.794, 10.191, 6.666], [8.386, 9.833, 12.255], [5.588, 2.43, 9.799], [1.782, 8.38, 11.352], [0.265, 6.257, 5.545], [1.03, 7.616, 7.618], [5.348, 8.243, 6.17], [2.071, 10.156, 7.088], [5.714, 8.797, 8.742], [7.937, 3.423, 7.162], [10.041, 2.892, 10.312], [8.584, 0.428, 7.413], [2.679, 1.085, 10.438], [4.384, 3.502, 10.021], [8.863, 7.271, 13.879], [6.418, 3.913, 6.985], [10.377, 4.962, 6.452], [2.784, 7.264, 5.56], [4.082, 7.378, 10.398], [9.355, 7.111, 12.337], [7.966, 2.426, 14.194], [8.733, 5.792, 14.476], [0.256, 6.779, 8.783], [1.984, 9.567, 12.436], [4.984, 8.444, 14.896], [2.973, 2.084, 6.864], [9.544, 7.376, 9.629], [0.846, 8.879, 5.218], [8.497, 5.215, 10.79], [8.918, 4.305, 6.207], [6.381, 1.633, 10.961], [3.878, 0.326, 23.433], [10.498, 7.323, 21.97], [6.364, 2.074, 21.67], [8.983, 5.605, 19.332], [6.362, 5.573, 21.677], [5.365, 5.612, 18.031], [9.709, 3.827, 15.933], [7.002, 3.76, 16.364], [4.77, 3.84, 19.818], [2.86, 6.044, 12.148], [1.113, 9.072, 21.678], [2.553, 7.549, 19.28], [1.11, 5.574, 21.683], [8.408, 1.977, 16.008], [10.352, 5.57, 17.771], [2.585, 2.074, 23.062], [6.026, 0.256, 17.728], [9.126, 3.822, 23.438], [9.087, 2.079, 21.474], [2.343, 5.416, 17.988], [9.666, 0.257, 19.787], [3.84, 2.081, 21.478], [7.372, 1.696, 18.344], [10.498, 3.824, 21.967], [3.571, 1.911, 19.422], [1.512, 10.408, 15.928], [0.876, 3.736, 17.744], [9.009, 2.166, 19.391], [6.363, 9.073, 21.674], [3.629, 0.834, 14.898], [10.216, 3.87, 19.808], [3.838, 9.072, 21.481], [3.876, 3.823, 23.436], [9.084, 5.573, 21.482], [2.584, 5.572, 23.066], [9.003, 8.908, 19.269], [7.905, 6.167, 17.548], [1.126, 7.133, 17.94], [2.584, 9.072, 23.065], [3.668, 9.228, 19.398], [9.127, 0.326, 23.428], [9.125, 7.324, 23.44], [7.833, 9.072, 23.062], [10.163, 8.71, 17.564], [10.501, 0.324, 21.961], [6.685, 3.822, 23.488], [3.835, 5.573, 21.48], [7.835, 2.074, 23.058], [3.875, 7.323, 23.435], [5.251, 0.324, 21.964], [6.688, 0.326, 23.488], [1.435, 3.822, 23.494], [3.804, 5.717, 19.291], [7.833, 5.572, 23.065], [0.826, 2.444, 13.803], [6.141, 3.657, 18.176], [1.438, 0.325, 23.488], [1.435, 7.326, 23.498], [6.685, 7.324, 23.49], [5.792, 9.069, 12.442], [9.991, 2.167, 17.714], [7.179, 9.088, 18.215], [5.247, 3.823, 21.962], [9.087, 9.07, 21.48], [7.701, 3.987, 19.376], [5.052, 7.44, 19.738], [1.113, 2.075, 21.674], [5.248, 7.321, 21.964], [0.75, 10.323, 13.049], [3.41, 9.436, 15.567], [10.352, 7.329, 19.753], [4.32, 9.553, 17.461], [10.381, 9.564, 15.891], [6.538, 7.187, 18.477], [0.684, 3.995, 14.749], [1.286, 5.597, 14.407], [7.408, 7.922, 14.113], [5.128, 0.247, 19.8], [2.035, 7.842, 16.246], [2.13, 3.077, 19.086], [9.446, 1.218, 12.804], [2.475, 0.24, 19.429], [5.353, 6.512, 13.028], [5.454, 2.407, 14.357], [10.123, 8.067, 14.681], [9.362, 0.418, 15.318], [6.613, 0.872, 16.003], [7.818, 7.222, 19.839], [1.873, 1.504, 15.015], [8.327, 5.11, 16.06], [4.824, 2.09, 17.816], [1.416, 7.322, 14.509]]}, "notes_on_the_results": {"known_limit": "Where our DFT code holds a lanthanide's 4f shell in the core, it uses pslibrary's PAW files with an added f projector. That projector was set by agreement with VASP, so a repeat in VASP isn't wholly independent. "}, "run_times": ["melt and quench of 2 cells with the learned potential PET-MAD, 64 runs (164 atoms): 2,189 to 5,315 s each on 4 vCPUs (AMD EPYC, Intel Xeon).", "r²SCAN relaxation in our DFT code, 127 runs (164 atoms): 112 to 1,288 s each on 16 vCPUs (AMD EPYC, Intel Xeon).", "HSE06 single point in our DFT code, 4 runs (164 atoms): 423 to 804 s each on 16 vCPUs (AMD EPYC, Intel Xeon).", "r²SCAN relaxation in our DFT code (164 atoms): 599 s on 16 vCPUs (AMD EPYC)."]}